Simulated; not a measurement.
{"material": "V₄As₃ on CdS(10-10)", "family": "metallic compounds on III–V and II–VI semiconductors", "design": {"semiconductor": "CdS", "face": "(10-10)", "contact": "V4As3"}, "name": "V₄As₃ on CdS(10-10)", "semiconductor": "CdS", "semiconductor_face": "(10-10)", "contact": "V4As3", "contact_structure": "relaxed from COD 1527137", "contact_space_group": "C2/m", "spin": "none, so any magnetic order is left out", "terminating_element": null, "segregated_element": null, "method": "Periodic cells of alternating semiconductor and contact, each with two interfaces and its own orientation of the contact, which takes the strain. The learned potential PET-MAD chose each cell's endings and arrangement. Our DFT code then relaxed all but the semiconductor's middle in r²SCAN (PAW, 480 eV). A barrier joins r²SCAN's Fermi level to the bulk's HSE06 band edges through the electrostatic potential in that middle, with spin–orbit coupling in the valence edge. It and the interface energy are means of the cell's two interfaces. The interface energy is against the bulk semiconductor and the strained contact, whose strain energy is the learned potential's, at the chemical potentials given, which are in the middle of any range that is left free, and against the pure element for any added atoms. That with no reservoir has each cell at the potentials that favour it least, of those that the two crystals allow. A relaxation has settled once its forces are under 0.12 eV/Å and the next step promises under 0.03 eV, or once they are under 0.35 eV/Å and two steps have gained under 0.03 eV.", "check_against_measurements": {"summary": "This method failed its comparison with measurements on such contacts. Against 47 published barriers of cleanly laid contacts on III–V crystals, nearly all pure metals and two on an antimony-covered face, it was 0.30 eV off (root mean square), and 0.19 eV too low on average. The difference between two contacts on one crystal was 0.22 eV off, which is worse than the 0.17 eV of predicting none, though the difference between two semiconductors under one metal did beat that. These compounds, the ordered alloys and interface energies are unchecked. So these values are this method's, and aren't known to be a real contact's.", "properties": {}}, "notes": ["with one cell, the barrier is that of the arrangement found, and another search could give a different one", "arsenic's chemical potential is against its layers as r²SCAN relaxed them, which lie much further apart than in grey arsenic", "every interface is clean and at 0 K; the search lets the outer 3 to 4 Å of each crystal mix, which for a reactive metal can take up most or all of the contact, as that may be only 11 Å thick", "the search is short and can miss the lowest arrangement, and the barriers have no image lowering or band bending", "the k-mesh is shifted to leave out the zone's centre, so states at a band's very edge aren't sampled; a negative barrier means that the Fermi level lies in the band, and its size is rough", "VASP supplied the band edges' small steps from the k-mesh to the true extrema, and the spin–orbit shift", "the comparison with measurements above has no II–VI crystal; in a separate one, electron barriers on ZnS, ZnTe and CdTe were nearly 0.4 eV too low"], "caution": "Some of these results are doubtful; see the notes after them.", "electron_barrier_eV": 0.16, "hole_barrier_eV": 2.0, "hse06_band_gap_eV": 2.16, "interface_energy_J_per_m2": 0.57, "interface_energy_with_no_reservoir_J_per_m2": 0.63, "values_are": "means over the cells", "cells_without_a_result": 0, "barrier_standard_error_eV": 0.14, "barrier_standard_error_is": "from the 0.14 eV by which such a contact's cells usually scatter", "chemical_potentials_against_the_elements_eV": {"Cd": -0.81, "S": -0.81, "V": -0.47, "As": -0.63}, "cells": [{"contact_face": "(001)", "contact_strains_percent": [-0.7, -1.6], "area_angstrom2": 113.1, "formula": "As50Cd56S56V65", "electron_barrier_eV": 0.16, "hole_barrier_eV": 2.0, "interface_energy_J_per_m2": 0.57, "rough_electron_barriers_at_the_semiconductors_upper_and_lower_faces_from_the_field_in_its_middle_eV": [0.24, 0.08], "k_mesh": [4, 4, 1], "largest_force_eV_per_angstrom": 0.056, "relaxation_settled": true, "thickest_mixed_layer_angstrom": 0.0, "contact_atoms": 115, "contact_atoms_over_3.6_angstrom_from_the_semiconductors": 87, "structure_from_the_learned_potential": {"lattice_angstrom": [[8.341, 6.778, 0.0], [-8.341, 6.778, 0.0], [2.084, -3.892, 40.723]], "species": ["V", "V", "V", "V", "V", "V", "V", "V", "V", "V", "V", "V", "V", "V", "V", "As", "As", "As", "As", "As", "V", "V", "V", "V", "V", "As", "As", "As", "As", "As", "S", "S", "S", "S", "Cd", "Cd", "Cd", "Cd", "Cd", "S", "Cd", "Cd", "Cd", "S", "S", "S", "S", "S", "S", "S", "Cd", "Cd", "Cd", "Cd", "Cd", "S", "Cd", "S", "Cd", "S", "Cd", "S", "Cd", "S", "Cd", "S", "Cd", "S", "Cd", "S", "Cd", "S", "Cd", "S", "Cd", "S", "Cd", "S", "Cd", "S", "Cd", "S", "Cd", "S", "Cd", "S", "Cd", "S", "Cd", "S", "Cd", "S", "Cd", "S", "Cd", "S", "Cd", "S", "Cd", "S", "Cd", "S", "Cd", "S", "Cd", "S", "Cd", "S", "Cd", "S", "Cd", "S", "Cd", "S", "Cd", "S", "Cd", "S", "Cd", "Cd", "Cd", "Cd", "S", "S", "S", "S", "S", "S", "Cd", "S", "Cd", "Cd", "S", "Cd", "Cd", "Cd", "S", "S", "Cd", "Cd", "S", "S", "As", "As", "As", "As", "As", "V", "V", "V", "V", "V", "As", "As", "As", "As", "As", "V", "V", "V", "V", "V", "V", "V", "V", "V", "V", "V", "V", "V", "V", "V", "As", "As", "As", "As", "As", "V", "V", "V", "V", "V", "As", "As", "As", "As", "As", "V", "V", "V", "V", "V", "As", "As", "As", "As", "As", "V", "V", "V", "V", "V", "As", "As", "As", "As", "As", "V", "V", "V", "V", "V", "As", "As", "As", "As", "As", "V", "V", "V", "V", "V", "As", "As", "As", "As", "As"], "cartesian_positions_angstrom": [[2.063, 9.701, -16.493], [-1.284, 9.709, -16.449], [-2.932, 2.934, -16.446], [-4.603, 9.731, -16.383], [0.388, 2.954, -16.382], [0.378, 11.951, -15.934], [-4.59, 5.172, -15.934], [2.063, 5.136, -15.9], [5.411, 5.147, -15.903], [-1.286, 5.146, -15.904], [-6.277, 7.442, -15.553], [7.055, 7.386, -15.501], [-2.928, 7.381, -15.499], [3.734, 7.281, -15.449], [0.394, 7.278, -15.45], [0.43, 9.619, -14.614], [3.696, 9.623, -14.609], [-2.87, 9.686, -14.507], [-1.34, 2.911, -14.504], [2.066, 2.921, -14.479], [2.058, 11.52, -14.21], [-1.112, 11.481, -13.994], [-3.097, 4.704, -13.988], [3.792, 4.687, -13.921], [0.343, 4.687, -13.919], [-7.897, 6.717, -13.843], [-4.658, 6.708, -13.843], [5.486, 6.57, -13.767], [-1.353, 6.564, -13.766], [2.068, 6.523, -13.75], [-0.2, 10.966, -11.588], [-3.978, 4.181, -11.584], [4.064, 4.124, -11.498], [0.092, 4.117, -11.498], [0.008, 6.644, -11.248], [4.162, 6.65, -11.238], [-4.145, 6.703, -11.166], [-0.024, 13.484, -11.157], [2.081, 10.244, -10.491], [2.081, 7.682, -10.247], [-2.172, 10.173, -10.228], [-2.007, 3.397, -10.221], [2.081, 3.345, -10.164], [-2.06, 7.62, -10.146], [6.23, 7.621, -10.138], [-6.254, 7.571, -10.108], [2.083, 10.94, -7.987], [-2.1, 10.99, -7.832], [-2.074, 4.216, -7.827], [2.083, 4.256, -7.814], [2.08, 6.821, -7.804], [-2.078, 6.765, -7.73], [6.24, 6.76, -7.724], [-6.258, 6.691, -7.709], [0.008, 3.4, -6.598], [0.003, 0.838, -6.61], [-4.197, 3.422, -6.631], [4.152, 7.639, -6.611], [4.159, 3.401, -6.598], [-4.179, 7.616, -6.609], [0.021, 10.2, -6.631], [0.01, 7.64, -6.611], [4.17, 6.781, -4.214], [4.17, 4.226, -4.214], [0.0, 6.781, -4.214], [0.0, 4.226, -4.214], [0.0, 0.003, -4.214], [0.0, 11.004, -4.214], [-4.17, 6.781, -4.214], [-4.17, 4.226, -4.214], [2.085, 3.392, -3.01], [-6.256, 7.615, -3.01], [-2.085, 3.392, -3.01], [6.256, 7.615, -3.01], [-2.085, 10.169, -3.01], [-2.085, 7.615, -3.01], [2.085, 10.169, -3.01], [2.085, 7.615, -3.01], [6.256, 6.781, -0.602], [-2.085, 11.004, -0.602], [2.085, 6.781, -0.602], [2.085, 4.226, -0.602], [-6.256, 6.781, -0.602], [2.085, 11.004, -0.602], [-2.085, 6.781, -0.602], [-2.085, 4.226, -0.602], [4.17, 3.392, 0.602], [-4.17, 7.615, 0.602], [0.0, 3.392, 0.602], [0.0, 0.837, 0.602], [0.0, 10.169, 0.602], [0.0, 7.615, 0.602], [-4.17, 3.392, 0.602], [4.17, 7.615, 0.602], [0.0, 0.003, 3.01], [0.0, 11.004, 3.01], [4.17, 6.781, 3.01], [4.17, 4.226, 3.01], [-4.17, 6.781, 3.01], [-4.17, 4.226, 3.01], [0.0, 6.781, 3.01], [0.0, 4.226, 3.01], [-2.085, 10.169, 4.214], [-2.085, 7.615, 4.214], [2.085, 3.392, 4.214], [-6.256, 7.615, 4.214], [2.085, 10.169, 4.214], [2.085, 7.615, 4.214], [-2.085, 3.392, 4.214], [6.256, 7.615, 4.214], [-6.256, 6.758, 6.586], [2.113, 10.981, 6.638], [6.219, 6.816, 6.631], [-2.086, 11.031, 6.598], [-2.084, 6.76, 6.588], [-2.111, 4.206, 6.636], [2.119, 6.816, 6.631], [2.089, 4.254, 6.597], [0.01, 3.379, 7.744], [-4.169, 10.153, 7.735], [-0.008, 10.158, 7.75], [4.173, 10.143, 7.865], [-4.171, 7.598, 7.791], [0.013, 0.831, 7.799], [-0.012, 7.61, 7.805], [4.169, 7.598, 7.967], [4.168, 4.313, 10.117], [0.03, 4.24, 10.152], [-4.177, 6.72, 10.158], [-0.031, 11.014, 10.16], [-8.242, 6.797, 10.186], [-0.108, 6.798, 10.192], [-4.17, 4.146, 10.324], [4.171, 6.851, 10.422], [2.133, 3.422, 11.316], [-2.141, 10.201, 11.323], [-6.164, 7.645, 11.44], [-2.191, 7.646, 11.442], [1.983, 10.199, 11.472], [-1.979, 3.425, 11.471], [6.447, 7.623, 11.552], [1.893, 7.619, 11.559], [-0.795, 5.088, 13.579], [0.75, 11.872, 13.578], [5.782, 4.938, 13.626], [2.503, 4.926, 13.629], [-4.191, 5.171, 13.61], [-2.466, 6.981, 13.81], [-5.917, 6.982, 13.809], [7.33, 6.93, 13.849], [0.968, 6.928, 13.851], [4.135, 6.871, 14.012], [-4.19, 8.744, 14.372], [0.729, 1.961, 14.392], [-0.769, 8.739, 14.394], [5.755, 8.771, 14.494], [2.532, 8.776, 14.501], [2.486, 11.153, 15.277], [-2.536, 4.37, 15.28], [-0.834, 11.068, 15.348], [0.784, 4.285, 15.354], [4.146, 4.246, 15.392], [-0.853, 6.481, 15.764], [2.48, 6.448, 15.776], [5.814, 6.45, 15.776], [-7.536, 6.483, 15.763], [-4.191, 6.512, 15.779], [-5.874, 8.691, 16.252], [-2.511, 8.69, 16.253], [-0.862, 1.924, 16.311], [0.814, 8.702, 16.318], [4.147, 8.714, 16.374], [-4.194, 4.293, 17.186], [-0.89, 4.278, 17.198], [0.844, 11.057, 17.196], [2.465, 4.267, 17.22], [-2.508, 11.045, 17.218], [4.148, 6.003, 17.812], [-0.836, 12.787, 17.801], [0.79, 6.008, 17.803], [-5.853, 6.027, 17.81], [-2.534, 6.026, 17.809], [-4.193, 7.826, 17.903], [-0.866, 7.808, 17.906], [0.819, 1.033, 17.904], [2.469, 7.792, 17.923], [5.826, 7.793, 17.922], [-4.192, 10.057, 18.781], [-0.832, 10.048, 18.771], [0.786, 3.271, 18.771], [2.496, 10.04, 18.787], [-2.545, 3.263, 18.785], [4.149, 5.392, 20.171], [-0.856, 12.162, 20.167], [0.812, 5.384, 20.168], [-5.861, 5.383, 20.174], [-2.523, 5.382, 20.174], [-4.194, 7.26, 20.296], [-0.862, 7.257, 20.293], [-7.526, 7.258, 20.292], [2.474, 7.256, 20.295], [5.821, 7.257, 20.295], [4.147, 9.12, 20.421], [-0.86, 2.352, 20.411], [0.813, 9.128, 20.412], [2.476, 2.356, 20.408], [-2.521, 9.133, 20.409], [-4.191, 4.466, 21.809], [-0.834, 4.469, 21.807], [0.791, 11.246, 21.806], [2.491, 4.471, 21.799], [-2.535, 11.249, 21.799], [-4.194, 6.699, 22.69], [-0.871, 6.707, 22.679], [-7.517, 6.706, 22.678], [2.468, 6.713, 22.664], [5.826, 6.713, 22.664], [4.148, 8.504, 22.781], [-0.838, 1.725, 22.775], [0.791, 8.502, 22.776], [-5.855, 8.495, 22.779], [-2.532, 8.496, 22.78], [4.148, 3.45, 23.391], [-0.877, 10.237, 23.377], [0.832, 3.458, 23.378], [2.464, 10.248, 23.348], [-2.508, 3.47, 23.35]]}, "structure_relaxed_in_r2scan": {"lattice_angstrom": [[8.341, 6.778, 0.0], [-8.341, 6.778, 0.0], [2.079, -3.785, 40.749]], "species": ["V", "V", "V", "V", "V", "V", "V", "V", "V", "V", "V", "V", "V", "V", "V", "As", "As", "As", "As", "As", "V", "V", "V", "V", "V", "As", "As", "As", "As", "As", "S", "S", "S", "S", "Cd", "Cd", "Cd", "Cd", "Cd", "S", "Cd", "Cd", "Cd", "S", "S", "S", "S", "S", "S", "S", "Cd", "Cd", "Cd", "Cd", "Cd", "S", "Cd", "S", "Cd", "S", "Cd", "S", "Cd", "S", "Cd", "S", "Cd", "S", "Cd", "S", "Cd", "S", "Cd", "S", "Cd", "S", "Cd", "S", "Cd", "S", "Cd", "S", "Cd", "S", "Cd", "S", "Cd", "S", "Cd", "S", "Cd", "S", "Cd", "S", "Cd", "S", "Cd", "S", "Cd", "S", "Cd", "S", "Cd", "S", "Cd", "S", "Cd", "S", "Cd", "S", "Cd", "S", "Cd", "S", "Cd", "S", "Cd", "S", "Cd", "Cd", "Cd", "Cd", "S", "S", "S", "S", "S", "S", "Cd", "S", "Cd", "Cd", "S", "Cd", "Cd", "Cd", "S", "S", "Cd", "Cd", "S", "S", "As", "As", "As", "As", "As", "V", "V", "V", "V", "V", "As", "As", "As", "As", "As", "V", "V", "V", "V", "V", "V", "V", "V", "V", "V", "V", "V", "V", "V", "V", "As", "As", "As", "As", "As", "V", "V", "V", "V", "V", "As", "As", "As", "As", "As", "V", "V", "V", "V", "V", "As", "As", "As", "As", "As", "V", "V", "V", "V", "V", "As", "As", "As", "As", "As", "V", "V", "V", "V", "V", "As", "As", "As", "As", "As", "V", "V", "V", "V", "V", "As", "As", "As", "As", "As"], "cartesian_positions_angstrom": [[2.069, 9.68, -16.502], [-1.262, 9.689, -16.46], [-2.941, 2.911, -16.459], [-4.586, 9.708, -16.408], [0.384, 2.93, -16.407], [0.381, 11.927, -15.922], [-4.584, 5.149, -15.922], [2.069, 5.11, -15.9], [5.418, 5.123, -15.9], [-1.279, 5.123, -15.9], [-6.272, 7.427, -15.555], [7.073, 7.388, -15.516], [-2.935, 7.386, -15.515], [3.742, 7.321, -15.495], [0.396, 7.32, -15.495], [0.441, 9.622, -14.582], [3.696, 9.624, -14.581], [-2.871, 9.677, -14.505], [-1.331, 2.9, -14.504], [2.07, 2.901, -14.491], [2.067, 11.511, -14.223], [-1.11, 11.457, -14.002], [-3.09, 4.679, -13.999], [3.784, 4.659, -13.937], [0.357, 4.659, -13.936], [-7.895, 6.718, -13.836], [-4.65, 6.714, -13.835], [5.478, 6.583, -13.794], [-1.338, 6.58, -13.794], [2.07, 6.534, -13.79], [-0.201, 10.969, -11.541], [-3.977, 4.189, -11.542], [4.06, 4.147, -11.506], [0.097, 4.144, -11.506], [-0.018, 6.685, -11.303], [4.183, 6.687, -11.298], [-4.162, 6.716, -11.19], [-0.016, 13.495, -11.187], [2.081, 10.252, -10.486], [2.082, 7.686, -10.269], [-2.188, 10.194, -10.229], [-1.992, 3.417, -10.225], [2.08, 3.379, -10.177], [-2.075, 7.64, -10.143], [6.24, 7.641, -10.138], [-6.258, 7.604, -10.101], [2.083, 10.957, -7.964], [-2.108, 11.009, -7.813], [-2.067, 4.234, -7.811], [2.082, 4.276, -7.805], [2.083, 6.838, -7.843], [-2.078, 6.78, -7.75], [6.243, 6.777, -7.747], [-6.258, 6.712, -7.729], [0.013, 3.4, -6.61], [0.003, 0.844, -6.599], [-4.191, 3.419, -6.645], [4.152, 7.641, -6.607], [4.153, 3.4, -6.61], [-4.177, 7.622, -6.6], [0.017, 10.197, -6.645], [0.014, 7.642, -6.607], [4.17, 6.781, -4.214], [4.17, 4.226, -4.214], [0.0, 6.781, -4.214], [0.0, 4.226, -4.214], [0.0, 0.003, -4.214], [0.0, 11.004, -4.214], [-4.17, 6.781, -4.214], [-4.17, 4.226, -4.214], [2.085, 3.392, -3.01], [-6.256, 7.615, -3.01], [-2.085, 3.392, -3.01], [6.256, 7.615, -3.01], [-2.085, 10.169, -3.01], [-2.085, 7.615, -3.01], [2.085, 10.169, -3.01], [2.085, 7.615, -3.01], [6.256, 6.781, -0.602], [-2.085, 11.004, -0.602], [2.085, 6.781, -0.602], [2.085, 4.226, -0.602], [-6.256, 6.781, -0.602], [2.085, 11.004, -0.602], [-2.085, 6.781, -0.602], [-2.085, 4.226, -0.602], [4.17, 3.392, 0.602], [-4.17, 7.615, 0.602], [0.0, 3.392, 0.602], [0.0, 0.837, 0.602], [0.0, 10.169, 0.602], [0.0, 7.615, 0.602], [-4.17, 3.392, 0.602], [4.17, 7.615, 0.602], [0.0, 0.003, 3.01], [0.0, 11.004, 3.01], [4.17, 6.781, 3.01], [4.17, 4.226, 3.01], [-4.17, 6.781, 3.01], [-4.17, 4.226, 3.01], [0.0, 6.781, 3.01], [0.0, 4.226, 3.01], [-2.085, 10.169, 4.214], [-2.085, 7.615, 4.214], [2.085, 3.392, 4.214], [-6.256, 7.615, 4.214], [2.085, 10.169, 4.214], [2.085, 7.615, 4.214], [-2.085, 3.392, 4.214], [6.256, 7.615, 4.214], [-6.251, 6.74, 6.594], [2.107, 10.97, 6.634], [6.226, 6.793, 6.639], [-2.084, 11.014, 6.598], [-2.092, 6.742, 6.595], [-2.111, 4.194, 6.633], [2.111, 6.795, 6.64], [2.082, 4.238, 6.597], [0.007, 3.363, 7.777], [-4.172, 10.142, 7.755], [-0.01, 10.141, 7.782], [4.169, 10.138, 7.89], [-4.172, 7.586, 7.79], [0.017, 0.816, 7.785], [-0.02, 7.595, 7.788], [4.169, 7.592, 7.93], [4.166, 4.289, 10.114], [0.015, 4.202, 10.172], [-4.177, 6.688, 10.17], [-0.021, 10.976, 10.18], [-8.241, 6.757, 10.184], [-0.108, 6.759, 10.188], [-4.174, 4.118, 10.343], [4.169, 6.835, 10.403], [2.135, 3.404, 11.358], [-2.146, 10.181, 11.363], [-6.166, 7.616, 11.419], [-2.189, 7.616, 11.42], [1.986, 10.154, 11.533], [-1.99, 3.38, 11.525], [6.444, 7.594, 11.493], [1.892, 7.591, 11.497], [-0.783, 5.069, 13.592], [0.739, 11.852, 13.593], [5.791, 4.911, 13.614], [2.503, 4.904, 13.616], [-4.19, 5.14, 13.617], [-2.472, 6.976, 13.791], [-5.908, 6.977, 13.791], [7.314, 6.921, 13.831], [0.987, 6.918, 13.834], [4.142, 6.834, 14.051], [-4.19, 8.724, 14.359], [0.734, 1.93, 14.373], [-0.775, 8.708, 14.374], [5.752, 8.736, 14.466], [2.541, 8.738, 14.471], [2.48, 11.082, 15.281], [-2.524, 4.302, 15.285], [-0.843, 11.014, 15.353], [0.798, 4.234, 15.356], [4.149, 4.214, 15.385], [-0.844, 6.473, 15.75], [2.464, 6.432, 15.773], [5.832, 6.434, 15.772], [-7.54, 6.475, 15.751], [-4.192, 6.504, 15.762], [-5.879, 8.67, 16.252], [-2.504, 8.67, 16.252], [-0.869, 1.899, 16.309], [0.824, 8.676, 16.312], [4.149, 8.676, 16.378], [-4.193, 4.319, 17.122], [-0.873, 4.306, 17.14], [0.828, 11.084, 17.139], [2.47, 4.288, 17.172], [-2.513, 11.066, 17.171], [4.149, 5.964, 17.916], [-0.841, 12.757, 17.88], [0.798, 5.979, 17.882], [-5.857, 6.008, 17.842], [-2.528, 6.007, 17.842], [-4.192, 7.795, 17.889], [-0.858, 7.776, 17.895], [0.813, 1.0, 17.894], [2.472, 7.747, 17.914], [5.825, 7.748, 17.913], [-4.192, 10.05, 18.638], [-0.832, 10.044, 18.622], [0.788, 3.266, 18.622], [2.491, 10.036, 18.592], [-2.536, 3.258, 18.593], [4.148, 5.337, 20.258], [-0.855, 12.119, 20.239], [0.811, 5.341, 20.24], [-5.859, 5.342, 20.218], [-2.526, 5.342, 20.218], [-4.193, 7.298, 20.299], [-0.859, 7.296, 20.298], [-7.525, 7.296, 20.298], [2.479, 7.29, 20.303], [5.818, 7.29, 20.303], [4.148, 9.25, 20.343], [-0.862, 2.466, 20.354], [0.818, 9.244, 20.354], [2.476, 2.47, 20.373], [-2.52, 9.247, 20.373], [-4.192, 4.55, 21.966], [-0.843, 4.547, 21.968], [0.798, 11.325, 21.968], [2.484, 4.546, 21.993], [-2.528, 11.323, 21.992], [-4.192, 6.806, 22.712], [-0.855, 6.81, 22.702], [-7.53, 6.81, 22.702], [2.476, 6.824, 22.694], [5.82, 6.824, 22.693], [4.148, 8.607, 22.684], [-0.85, 1.821, 22.713], [0.806, 8.599, 22.712], [-5.866, 8.582, 22.745], [-2.519, 8.582, 22.745], [4.148, 3.487, 23.443], [-0.856, 10.278, 23.436], [0.812, 3.5, 23.436], [2.474, 10.292, 23.409], [-2.518, 3.514, 23.41]]}}], "notes_on_the_results": {"notes": ["at electron barriers under 0.18 eV the Fermi level is inside r²SCAN's own conduction band, whose electrons may hold the barrier up", "the search could add or remove atoms at the chemical potentials given, as if from a reservoir, and the interface energy includes what that gained; had the two crystals been their only source, with pure elements left over, the same cells would give 0.63 J/m², or less if those elements reacted in turn", "the calculated gap is 0.2 to 0.4 eV narrower than the measured one"]}, "run_times": ["structure search with the learned potential PET-MAD, 2 runs (227 atoms): 1,807 to 1,819 s each on 16 vCPUs (AMD EPYC).", "r²SCAN relaxation in our DFT code (227 atoms): 460 s on 60 vCPUs (AMD EPYC).", "r²SCAN single point in our DFT code (227 atoms): 3,101 s on 60 vCPUs (Intel Xeon)."]}